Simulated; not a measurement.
{"formula": "Sc6Hf3Zr", "space_group": "P2_1/m", "property": "orbital make-up of the electronic states", "method": {"name": "r²SCAN, with Löwdin's projections of the states", "program": "our DFT code", "known_error": "In our tests on 61 crystals, our DFT code and VASP agreed within 0.05 eV on a centre and 1 point on a share nine times in ten, but another choice of orbitals often changes a share by 10 to 60% of itself, and typically moves a centre by 0.1 eV, or by 0.3 for an early metal's d and 0.7 for a metal's p."}, "notes": ["Our DFT code projects the states on free atoms' orbitals, made orthogonal by Löwdin's method, and our own script averages over energy, so counts and shares are approximate.", "A shell's centre is the mean energy of the middle 80% of its filled states, over all its element's atoms, and its marks are the means around their 10% and 90% points. Its count includes its share of the bonds, so a formally empty shell has one too.", "Energies are from the Fermi level, and states are counted down to −17 eV. A shell may have gaps between its marks, so its centre is a mean and needn't be a level. Weight in a distant band can pull a mark far out, and the centre too.", "Densities of states are of both spins, and are converged to about 5%, except beside narrow peaks and in dips. Those at the Fermi level are averaged over about 0.1 eV, so beside a steep edge they take in its tail.", "The rest of the states lies in shells that aren't named, such as most elements' outer s, or in no orbital, as between the atoms. Most metals' empty p shells aren't projected on, so their neighbours' counts and shares take in part of that weight.", "The d shell of Sc is wide enough to take in part of the neighbours' states, so its weight in the filled states and at the Fermi level can be too high.", "These states are calculated without spin–orbit coupling, which would split Hf 5d."], "caution": "The crystal's structure or ground state is in some doubt; see the notes after the results.", "values": {"filled_shells": {"Sc 3d": {"electrons_per_atom": 1.8, "centre_eV": -0.97, "lower_mark_eV": -2.3, "upper_mark_eV": -0.2}, "Hf 5d": {"electrons_per_atom": 3.2, "centre_eV": -1.19, "lower_mark_eV": -2.5, "upper_mark_eV": -0.3}, "Zr 4d": {"electrons_per_atom": 3.2, "centre_eV": -1.06, "lower_mark_eV": -2.3, "upper_mark_eV": -0.2}}, "states_at_the_fermi_level_per_eV_per_atom": 1.07, "mean_states_per_eV_per_atom_in_ranges_from_the_fermi_level": {"−1.5 to 0 eV": 1.27, "−0.3 to 0 eV": 1.33, "0 to 0.3 eV": 1.06, "0 to 1.5 eV": 1.2}, "shares_at_the_fermi_level_percent": {"Sc 3d": 50, "Hf 5d": 26, "Zr 4d": 11, "the rest": 13}, "states_at_the_fermi_level_per_eV_per_atom_of_its_element": {"Sc 3d": 0.89, "Hf 5d": 0.92, "Zr 4d": 1.23}}, "structure": {"cell": {"a": 10.155, "b": 3.187, "c": 15.426, "beta": 109.03}, "sites": [["Sc", "2e", 0.0359, 0.25, 0.1031], ["Sc", "2e", 0.1504, 0.25, 0.7963], ["Sc", "2e", 0.4318, 0.25, 0.3896], ["Sc", "2e", 0.5652, 0.25, 0.1019], ["Sc", "2e", 0.6581, 0.25, 0.8154], ["Sc", "2e", 0.7529, 0.25, 0.5025], ["Hf", "2e", 0.2496, 0.25, 0.9973], ["Hf", "2e", 0.8537, 0.25, 0.6993], ["Hf", "2e", 0.9628, 0.25, 0.3959], ["Zr", "2e", 0.3367, 0.25, 0.6831]], "relaxed_in": "r²SCAN", "starting_structure": "a calculated one from the Alexandria database"}, "ground_state": {"method": "r²SCAN", "program": "our DFT code", "energy_above_hull_meV_per_atom": 68, "magnetic_order": "antiferromagnetic", "kind_of_order_is_decided_in_this_method": false}, "notes_on_the_results": {"notes": ["Within 1.5 eV of the Fermi level the density of states, per eV and atom and averaged over about 0.1 eV, is highest (1.89) at the upper end of that range. Within 1.5 eV of the Fermi level it is lowest (0.78) at +0.45 eV.", "The remaining notes are on the crystal's structure and ground state.", "The magnetic order is undecided, since the lowest states are too close to rank with confidence. DFT often gives a metal weak moments that the real one lacks, so this one's may not be real."]}, "run_times": {"this_property": ["Our DFT code, r²SCAN single point with density of states (40 atoms, 132 k-points, 441-point k-mesh for the density of states, spin-polarised): 64 min on 16 vCPUs (Intel Xeon)."]}}